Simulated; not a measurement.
{"reaction": "In(NiPr2)3 → In(NiPr2)2 + NiPr2", "what": "Loss of NiPr2 from tris(diisopropylamido)indium as a radical, in the gas", "ligands": {"NiPr2": "diisopropylamido"}, "about": "Each species is calculated as one uncharged molecule in vacuum, in its lowest form found, whatever its form in a real solid, liquid or vapour. Molecules are chosen to fill series, and some have never been made.", "series": ["Loss of NiPr2 from M(NiPr2)3 as a radical, in the gas", "Loss of X from InX3 as a radical, in the gas", "Loss of NiPr2 from In(NiPr2)Z2 as a radical, in the gas"], "method": {"program": "The DFT code, in Gaussian basis sets, with all electrons and scalar relativity (X2C).", "structures": "Shapes, conformers and spins were searched with the learned potential OrbMol-v2. The lowest few of each spin were then relaxed in PBE0-D3(BJ), which also gave the harmonic vibrations. That used x2c-TZVPPall on C and H, and the energies' basis on other atoms.", "energies": "Single points on those structures, each with a search for lower electronic states, in x2c-TZVPPall (quadruple zeta from K on) with added diffuse functions, and with no counterpoise correction. Open shells are unrestricted, and so is a singlet where that lowers it. Each species has the spin that is lowest in ωB97M-V, which is the main method. ωB97M(2) is a double hybrid.", "thermal_terms": "An ideal gas at 1 bar, of rigid rotors with PBE0-D3(BJ)'s unscaled harmonic vibrations. The entropy of modes under about 100 cm⁻¹ is damped by Grimme's formula. Only one conformer counts, so entropies and free energies of floppy molecules are rough. All the methods share these terms, and the spin–orbit shift.", "charges_and_bond_orders": "Intrinsic charges and spin populations come from the DFT code's own form of intrinsic atomic orbitals, and bond orders are Wiberg–Mayer indices in similar orbitals.", "spin_orbit_coupling": "Its shift is that of self-consistent two-component PBE0, in a triple-zeta basis with spin–orbit core potentials on heavy atoms. A light degenerate radical has its first-order lowering instead, and a free F, Cl or Br atom has its hydride's shift plus that lowering (an atom's from the DFT code's built-in PBE atom)."}, "check_against_measurements": "This reaction counts as unchecked, as the check had too few cases like it. On 36 measured main-group bond enthalpies (nearly all to H, halogens or alkyls, and none of them to Ga or In), ωB97M-V is off by a mean of 10 kJ/mol (3.1%), and passes the marks that were set beforehand.", "check_of_the_search": "Of 139 random reactions that were searched again, with 2.5 times the effort and other random starts, 0 of 263 species and 2 of 32 saddles came out over 4 kJ/mol lower. The largest fall in a barrier was 41 kJ/mol (13%). The reaction enthalpies moved by a mean of 0.1 kJ/mol (0.04%). That leaves out 1 whose repeat hadn't ended.", "products_less_reactants": {"enthalpy_at_298_K_kJ_per_mol": {"ωB97M-V": 231.5, "PBE0-D3(BJ)": 203.6, "r²SCAN-D4": 178.3, "ωB97M(2)": 229.5}, "agreement": "The 4 values agree on its sign. They span 53 kJ/mol, or 23% of ωB97M-V's.", "its_parts_kJ_per_mol": {"ωB97M-V electronic energy": 242.2, "spin–orbit shift": 0.0, "PBE0-D3(BJ) zero-point energy": -11.3, "heating to 298 K": 0.6}, "PBE0-D3(BJ)_entropy_at_298_K_J_per_mol_K": 216, "ωB97M-V_Gibbs_energy_at_1_bar_kJ_per_mol": {"298 K": 167, "500 K": 122, "700 K": 77}, "D3(BJ)_dispersion's_part_of_PBE0's_value_kJ_per_mol": 43.0}, "the_broken_bond_in_PBE0-D3(BJ)": {"ligand": "NiPr2", "distances_Å": {"In–N": 2.063}, "bond_order": 0.79, "relaxed_force_constant_N_per_m": 221, "ligand's_intrinsic_charge_e": -0.32, "ligand's_Bader_charge_e": -0.55, "electronic_energy_to_part_the_unrelaxed_fragments_kJ_per_mol": 242, "their_relaxation_afterwards_kJ_per_mol": {"the rest": -17, "the ligand": -13}}, "ceilings_on_the_rate": {"method": "A rough ceiling, as no path was searched: the equilibrium constant, times the rate at which the two products would rejoin if every collision of hard spheres 5 Å across did so, and at most kT/h. A barrier to rejoining, a change of spin or the need to line up makes the real rate lower, perhaps by powers of ten. It's the forward rate alone, in the high-pressure limit, so a small molecule at a reactor's pressure can be far slower, and a surface far faster. The rates aren't checked against measurements, and an error of 10 kJ/mol changes one 8-fold at 300 °C. The methods share their entropies, whose error can be tenfold too, and isn't in the spread.", "200 °C": {"log10_of_the_rate_per_s": {"ωB97M-V": -4.5, "PBE0-D3(BJ)": -1.4, "r²SCAN-D4": 1.4, "ωB97M(2)": -4.2}, "spread_across_methods_in_powers_of_ten": 5.9, "in_ωB97M-V": {"set_by": "the products' parting", "ΔH_kJ_per_mol": 230, "log10_of_the_prefactor_of_exp(−ΔH/RT)_per_s": 20.9}}, "300 °C": {"log10_of_the_rate_per_s": {"ωB97M-V": 0.0, "PBE0-D3(BJ)": 2.5, "r²SCAN-D4": 4.9, "ωB97M(2)": 0.2}, "spread_across_methods_in_powers_of_ten": 4.9, "in_ωB97M-V": {"set_by": "the products' parting", "ΔH_kJ_per_mol": 229, "log10_of_the_prefactor_of_exp(−ΔH/RT)_per_s": 20.8}}, "400 °C": {"log10_of_the_rate_per_s": {"ωB97M-V": 3.1, "PBE0-D3(BJ)": 5.3, "r²SCAN-D4": 7.3, "ωB97M(2)": 3.3}, "spread_across_methods_in_powers_of_ten": 4.1, "in_ωB97M-V": {"set_by": "the products' parting", "ΔH_kJ_per_mol": 227, "log10_of_the_prefactor_of_exp(−ΔH/RT)_per_s": 20.8}}}, "species": [{"species": "In(NiPr2)3", "name": "tris(diisopropylamido)indium", "formula": "C18H42InN3", "spin": "singlet", "starts_relaxed": {"by the learned potential": 72, "by DFT, until clearly higher": 2}, "in_PBE0-D3(BJ)": {"bonds_to_the_centre": [{"ligand": "NiPr2", "count": 1, "distances_Å": {"In–N": 2.063}, "bond_order": 0.79, "relaxed_force_constant_N_per_m": 221, "ligand's_intrinsic_charge_e": -0.32}, {"ligand": "NiPr2", "count": 2, "distances_Å": {"In–N": 2.047}, "bond_order": 0.85, "relaxed_force_constant_N_per_m": 250, "ligand's_intrinsic_charge_e": -0.32}], "angles_degrees": {"N–In–N": [116, 120, 124]}, "centre's_charge_e": {"intrinsic": 0.97, "Bader": 1.64}, "dipole_moment_D": 0.32, "highest_filled_level_eV": -5.42, "orbital_gap_eV": 5.18, "zero_point_energy_kJ_per_mol": 1529.2, "entropy_at_298_K_J_per_mol_K": 797, "strongest_harmonic_infrared_bands_[cm⁻¹,km/mol]": [[1219, 122], [1230, 250], [3043, 135], [3117, 312], [3126, 158]], "atoms_Å": "In 0.000 0.000 0.000; C 1.390 4.043 -0.582; C 1.182 2.617 -1.083; C -0.147 2.531 -1.813; N 1.233 1.653 0.000; C 2.459 1.626 0.777; C 2.401 0.521 1.815; C 3.723 1.464 -0.065; H 2.372 4.179 -0.126; H 1.310 4.753 -1.408; H 0.633 4.292 0.166; H 1.967 2.419 -1.833; H -0.328 1.524 -2.203; H -0.162 3.207 -2.669; H -0.974 2.809 -1.155; H 2.555 2.573 1.332; H 1.510 0.599 2.439; H 2.402 -0.465 1.330; H 3.276 0.548 2.466; H 4.609 1.447 0.574; H 3.688 0.527 -0.627; H 3.848 2.279 -0.779; C -1.170 1.278 3.464; C -1.955 0.768 2.256; C -2.264 1.921 1.320; N -1.287 -0.316 1.560; C -1.461 -1.610 2.195; C -0.281 -2.530 1.937; C -2.771 -2.286 1.797; H -1.763 1.979 4.058; H -0.269 1.798 3.129; H -0.869 0.457 4.116; H -2.917 0.382 2.625; H -2.832 2.703 1.829; H -2.843 1.580 0.459; H -1.333 2.376 0.968; H -1.499 -1.447 3.283; H -0.431 -3.506 2.403; H 0.641 -2.101 2.337; H -0.147 -2.698 0.864; H -2.745 -2.581 0.747; H -3.616 -1.607 1.934; H -2.957 -3.180 2.398; C 2.109 -2.311 -1.633; C 0.976 -1.656 -2.414; C 1.497 -0.457 -3.199; N -0.139 -1.329 -1.543; C -1.432 -1.910 -1.870; C -1.987 -1.404 -3.200; C -1.439 -3.437 -1.834; H 1.755 -3.201 -1.113; H 2.499 -1.616 -0.882; H 2.943 -2.590 -2.282; H 0.623 -2.391 -3.147; H 1.878 0.308 -2.518; H 0.703 -0.011 -3.800; H 2.314 -0.744 -3.866; H -2.124 -1.572 -1.090; H -1.346 -1.701 -4.034; H -2.984 -1.810 -3.391; H -2.053 -0.315 -3.199; H -2.448 -3.822 -2.002; H -1.090 -3.806 -0.869; H -0.797 -3.861 -2.610"}}, {"species": "In(NiPr2)2", "name": "bis(diisopropylamido)indium", "formula": "C12H28InN2", "spin": "doublet", "⟨S²⟩_in_ωB97M-V": 0.762, "starts_relaxed": {"by the learned potential": 60, "by DFT, until clearly higher": 2}, "in_PBE0-D3(BJ)": {"bonds_to_the_centre": [{"ligand": "NiPr2", "count": 2, "distances_Å": {"In–N": 2.122}, "bond_order": 0.86, "relaxed_force_constant_N_per_m": 129, "ligand's_intrinsic_charge_e": -0.25}], "angles_degrees": {"N–In–N": [111]}, "centre's_charge_e": {"intrinsic": 0.5, "Bader": 0.94}, "centre's_intrinsic_spin_population": 0.46, "dipole_moment_D": 0.22, "highest_filled_level_eV": -4.87, "orbital_gap_eV": 2.41, "zero_point_energy_kJ_per_mol": 1015.3, "entropy_at_298_K_J_per_mol_K": 623, "strongest_harmonic_infrared_bands_[cm⁻¹,km/mol]": [[1209, 144], [2971, 147], [3037, 120], [3109, 147], [3122, 194]], "atoms_Å": "In 0.000 0.000 0.000; C 0.767 1.423 2.705; C 2.096 1.152 2.022; C 3.001 0.341 2.950; N 1.929 0.457 0.757; C 2.980 0.736 -0.201; C 3.067 -0.375 -1.232; C 2.843 2.095 -0.886; H 0.916 1.904 3.673; H 0.221 0.491 2.870; H 0.143 2.087 2.097; H 2.582 2.125 1.851; H 3.951 0.107 2.467; H 2.514 -0.601 3.212; H 3.216 0.890 3.871; H 3.932 0.742 0.352; H 3.221 -1.342 -0.753; H 3.881 -0.197 -1.937; H 2.142 -0.427 -1.821; H 3.716 2.320 -1.505; H 2.734 2.898 -0.156; H 1.957 2.098 -1.526; C -3.178 -1.768 0.124; C -2.467 -1.228 1.365; C -2.889 0.205 1.639; N -1.023 -1.328 1.301; C -0.522 -2.669 1.551; C -0.355 -2.893 3.054; C 0.795 -2.928 0.841; H -2.850 -2.781 -0.112; H -4.262 -1.789 0.262; H -2.952 -1.132 -0.736; H -2.799 -1.835 2.222; H -2.429 0.578 2.554; H -3.974 0.288 1.730; H -2.588 0.860 0.812; H -1.245 -3.412 1.183; H 0.419 -2.229 3.445; H -0.069 -3.925 3.270; H -1.282 -2.681 3.589; H 1.547 -2.194 1.144; H 0.672 -2.872 -0.246; H 1.178 -3.922 1.079"}}, {"species": "NiPr2", "name": "diisopropylaminyl radical", "formula": "C6H14N", "smiles": "CC(C)[N]C(C)C", "spin": "doublet", "⟨S²⟩_in_ωB97M-V": 0.754}], "run_times": ["search over shapes, conformers and spins, with the learned potential OrbMol-v2, 3 runs (21 to 64 atoms): 61 to 2,072 s each on 4 vCPUs (AMD EPYC).", "PBE0-D3(BJ) relaxations and vibrations, in the DFT code (64 atoms): 1,642 s on 32 vCPUs (AMD EPYC).", "single points in four functionals, with PBE0's charges and bond orders, in the DFT code (64 atoms): 512 s on 32 vCPUs (AMD EPYC).", "PBE0-D3(BJ) relaxations and vibrations, in the DFT code (43 atoms): 1,111 s on 16 vCPUs (AMD EPYC).", "single points in four functionals, with PBE0's charges and bond orders, in the DFT code (43 atoms): 393 s on 16 vCPUs (AMD EPYC).", "PBE0-D3(BJ) relaxations and vibrations, in the DFT code (21 atoms): 71 s on 8 vCPUs (AMD EPYC).", "single points in four functionals, with PBE0's charges and bond orders, in the DFT code (21 atoms): 65 s on 8 vCPUs (AMD EPYC).", "PBE0 single points without and with spin–orbit coupling, in the DFT code (64 atoms): 62 s on 32 vCPUs (AMD EPYC).", "PBE0 single points without and with spin–orbit coupling, in the DFT code (43 atoms): 371 s on 16 vCPUs (AMD EPYC).", "PBE0 single points without and with spin–orbit coupling, in the DFT code (21 atoms): 93 s on 8 vCPUs (AMD EPYC).", "PBE0-D3(BJ) single points of the two unrelaxed fragments, in the DFT code (43 atoms): 31 s on 16 vCPUs (AMD EPYC)."]}